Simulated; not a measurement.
{"material": "3 layers of InSe, stacked as AbbA BaaB AbbA", "series": ["3 layers of InSe: the stacking changes"], "method": "Plane-wave PAW DFT in VASP, with static nuclei and a dipole correction, for a free-standing stack. It's relaxed in r²SCAN+rVV10 at 380 eV and 9×9 k-points, and again in each of rev-vdW-DF2, optB86b-vdW and LDA, on that method's own lattice. The lattice is the lone layer's. HSE06-D3(BJ) gives single points on the r²SCAN+rVV10 structures, at 350 eV and 6×6 k-points. Levels are generalised Kohn–Sham ones, on the mesh and the lines of symmetry, or for HSE06 on its mesh and at the main method's edges and valleys. Spin–orbit coupling is left out unless it's named, and starts with spin were tried in r²SCAN+rVV10. Each layer's type of structure is assumed, and it may never have been made in that form. The stacking is chosen, and keeps its threefold symmetry. It needn't be the lowest. The FFT grids are set by hand, so that compared runs share them, and VASP warns wherever one is under its accurate size.", "definitions": "A stacking's letters are its planes' sites from the bottom, with capitals for the anions and a space between layers. Two layers are parallel if the sites run the same way from the first plane of each to its second. The binding energy is against the layers alone on the same lattice, per area of one interface, and a spacing is between the facing planes of atoms. The potential's step is the electrostatic potential in the vacuum above less that below, and so is positive where the dipole points up. An electron's vacuum level is that much higher below than above. The polarisation is the dipole per area, which is ε₀ times the step. The moved electrons are those that cross the middle of a gap as the layers are put together.", "known_errors": ["Against measurements, r²SCAN+rVV10's mean absolute error, as a share of their mean, is 16% for the steps of BN's and four dichalcogenides' parallel stacks of 2 to 6 layers (chiefly Wang et al., arXiv:2108.07659, and Cao et al., arXiv:2407.20303; 14 values, mostly too low; 18% in changes between like cases, with 13 of 16 the right way; mark met); 0.3% for hexagonal layers' lattice constants, against their bulk crystals' (11 values, mostly too high; 2.2% in changes between like cases, with 53 of 53 the right way; mark met); 1.6% for the distances between layers' middles, against their bulk crystals' (13 values, mostly too high; 3.4% in changes between like cases, with 67 of 67 the right way; mark met). The marks are our own, and were set beforehand.", "r²SCAN+rVV10's steps are 10% off measured ones in bilayers and 20% in thicker stacks, for BN and dichalcogenides. It puts MoS₂'s above those of WS₂, MoSe₂ and WSe₂, where the one study of all four puts it lowest.", "The LDA has no long-range dispersion. Its binding energies in an early sample of bilayers differ from r²SCAN+rVV10's by 34% (144 cases, mostly below, and 50% at worst).", "Band edges and gaps weren't checked against measurements. These methods' gaps, HSE06's included, are usually under a free layer's quasiparticle gap."], "layers": [{"layer": "InSe", "structure": "of GaSe's type", "r²SCAN+rVV10": {"own_lattice_constant_A": 4.005, "strain_percent": 0.0, "size_of_its_own_step_V": 0.0}}], "each_layer_against_the_one_below": ["antiparallel", "antiparallel"], "lattice_constant_A": {"r²SCAN+rVV10": 4.005, "rev-vdW-DF2": 4.035, "optB86b-vdW": 4.022, "LDA": 3.951}, "binding_energy_meV_per_A2": {"r²SCAN+rVV10": 14.8, "LDA": 9.85}, "spacings_from_the_bottom_A": {"r²SCAN+rVV10": [3.163, 3.163], "rev-vdW-DF2": [3.073, 3.073], "optB86b-vdW": [3.072, 3.072], "LDA": [2.953, 2.953]}, "potential's_step_mV": {"r²SCAN+rVV10": 0.0, "rev-vdW-DF2": 0.0, "optB86b-vdW": 0.0, "LDA": 0.0, "HSE06-D3(BJ)": 0.0}, "methods_agree_on_its_sign": "too small to tell", "polarisation_pC_per_m": {"r²SCAN+rVV10": 0.0, "rev-vdW-DF2": 0.0, "optB86b-vdW": 0.0, "LDA": 0.0, "HSE06-D3(BJ)": 0.0}, "rise_of_the_mean_potential_at_the_atoms_from_each_layer_to_the_next_mV": {"r²SCAN+rVV10": [12.8, -12.8], "rev-vdW-DF2": [16.6, -16.6], "rev-vdW-DF2 with spin–orbit coupling": [16.6, -16.6], "optB86b-vdW": [15.8, -15.8], "LDA": [15.9, -15.8], "HSE06": [12.3, -12.3]}, "electrons_moved_up_across_each_gap_1e12_per_cm2": {"r²SCAN+rVV10": [-0.1, 0.1]}, "gap_eV": {"r²SCAN+rVV10": 1.324, "rev-vdW-DF2": 0.754, "rev-vdW-DF2 with spin–orbit coupling": 0.736, "optB86b-vdW": 0.83, "LDA": 0.857, "HSE06": 1.659}, "valence_and_conduction_edges_against_the_vacuum_above_eV": {"r²SCAN+rVV10": [-5.822, -4.498], "rev-vdW-DF2": [-5.733, -4.979], "rev-vdW-DF2 with spin–orbit coupling": [-5.706, -4.97], "optB86b-vdW": [-5.708, -4.878], "LDA": [-5.672, -4.815], "HSE06": [-6.033, -4.374]}, "their_places": {"r²SCAN+rVV10": ["0.15 of the way from Γ to K, with 26%, 49% and 26% on the layers from the bottom", "Γ, with 30%, 40% and 30% on the layers from the bottom"], "rev-vdW-DF2 with spin–orbit coupling": ["0.15 of the way from Γ to K, with 27%, 47% and 27% on the layers from the bottom", "Γ, with 32%, 36% and 32% on the layers from the bottom"], "HSE06": ["0.13 of the way from Γ to M, with 26%, 48% and 26% on the layers from the bottom", "Γ, with 30%, 41% and 30% on the layers from the bottom"]}, "r²SCAN+rVV10_structure": {"cell_A": [[3.4685, -2.0026, 0.0], [3.4685, 2.0026, 0.0], [0.0, 0.0, 37.0]], "fractional_positions": {"Se": "0.0000 0.0000 0.1977; 0.0000 0.0000 0.3423; 0.3333 0.3333 0.4277; 0.3333 0.3333 0.5723; 0.0000 0.0000 0.6577; 0.0000 0.0000 0.8023", "In": "0.3333 0.3333 0.2323; 0.3333 0.3333 0.3077; 0.0000 0.0000 0.4623; 0.0000 0.0000 0.5377; 0.3333 0.3333 0.6923; 0.3333 0.3333 0.7677"}}, "run_times": ["r²SCAN+rVV10 relaxation in VASP, 3 runs (4 atoms): 139 to 314 s each on 8 vCPUs (AMD EPYC, Intel Xeon).", "r²SCAN+rVV10 relaxation in VASP (12 atoms): 750 s on 16 vCPUs (Intel Xeon).", "r²SCAN+rVV10 single point and bands in VASP (12 atoms): 400 s on 32 vCPUs (AMD EPYC).", "rev-vdW-DF2 relaxation in VASP, 3 runs (4 to 12 atoms): 73 to 420 s each on 8 vCPUs (AMD EPYC).", "rev-vdW-DF2 single point and bands in VASP (12 atoms): 195 s on 16 vCPUs (Intel Xeon).", "rev-vdW-DF2 single point and bands with spin–orbit coupling in VASP (12 atoms): 979 s on 32 vCPUs (AMD EPYC).", "optB86b-vdW relaxation in VASP, 3 runs (4 to 12 atoms): 74 to 847 s each on 8 vCPUs (AMD EPYC, Intel Xeon).", "optB86b-vdW single point and bands in VASP (12 atoms): 188 s on 16 vCPUs (AMD EPYC).", "LDA relaxation in VASP, 3 runs (4 to 12 atoms): 49 to 160 s each on 8 vCPUs (AMD EPYC, Intel Xeon).", "LDA single point and bands in VASP (12 atoms): 112 s on 16 vCPUs (Intel Xeon).", "r²SCAN+rVV10 single points with spin in VASP (12 atoms): 973 s on 16 vCPUs (AMD EPYC).", "r²SCAN+rVV10 single points of the layers, together and alone, in VASP (12 atoms): 530 s on 16 vCPUs (AMD EPYC).", "HSE06-D3(BJ) single point in VASP (12 atoms): 2,107 s on 32 vCPUs (AMD EPYC)."]}